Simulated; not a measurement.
{"formula": "RhPd3B2", "space_group": "C2/m", "property": "plasma frequency and Fermi velocity", "method": {"name": "r²SCAN", "program": "The DFT code and BoltzTraP2 26.3.1", "known_error": "In our tests on 28 metals, its plasma frequencies missed the measured ones by 13% in the median and were mostly too high, most of all in the magnets Fe and FeSn, at 1.7 and 2.6 times the measured."}, "notes": ["BoltzTraP2 interpolated the bands from 1016 irreducible k-points. The sums over the Fermi surface are at 300 K, without spin–orbit coupling. The plasma frequency is Drude's, unscreened. All electrons are taken to have one mean free path λ, which isn't calculated. Correlations that make electrons heavier are left out."], "structure": {"cell": {"a": 12.411, "b": 3.25, "c": 8.366, "beta": 117.44}, "sites": [["Rh", "4i", 0.0733, 0, 0.1808], ["Pd", "4i", 0.1753, 0, 0.5462], ["Pd", "4i", 0.2886, 0, 0.9103], ["Pd", "4i", 0.4384, 0, 0.2924], ["B", "4i", 0.1108, 0, 0.9214], ["B", "4i", 0.3709, 0, 0.6486]], "relaxed_in": "r²SCAN", "starting_structure": "a calculated one from the Alexandria database"}, "values": {"plasma_frequency_eV": 4.29, "rms_fermi_velocity_1e5_m_per_s": 5.54, "resistivity_times_mean_free_path_1e-16_ohm_m2": 15.9, "lowest_plasma_frequency_eV": 3.74, "highest_plasma_frequency_eV": 4.83, "resistivity_times_mean_free_path_along_best_axis_1e-16_ohm_m2": 13.7, "resistivity_times_mean_free_path_along_worst_axis_1e-16_ohm_m2": 19.4}, "ground_state": {"method": "r²SCAN", "program": "dft", "energy_above_hull_meV_per_atom": 38, "magnetic_order": "none"}, "notes_on_the_results": {"notes": ["The plasma frequency is 4.83 eV at 16° from [10−1], 4.21 along b and 3.74 at 8° from [101], with a root mean square of 4.29. On their own k-mesh, these sums have 0.29 states per eV and atom at the Fermi level.", "The resistivity times λ is 13.7 × 10⁻¹⁶ Ω m² at 16° from c, 15.5 along b and 19.4 at 16° from the normal to the bc plane, with a harmonic mean of 15.9."]}, "run_times": {"this_property": ["r²SCAN single point with band energies, 5 runs (12 atoms, 288 k-points): from 11 s (bands at 396 k-points) to 25 s (bands at 320 k-points) on 16 vCPUs, summing to 92 s.", "BoltzTraP2, band interpolation and Boltzmann transport, 3 runs (12 atoms, 5 bands): from 5 s (144 irreducible k-points) to 9 s (1,016 irreducible k-points) on 4 vCPUs (AMD EPYC), summing to 20 s.", "Together these used 26 vCPU-minutes."]}}